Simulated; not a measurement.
{"formula": "BaPtGe", "space_group": "P2_13", "property": "surface energy and work function", "of": {"face": "(1 1 1)", "terminations": ["Pt, with 3 Ge at 0.27 Å beneath it as cut", "Ba, with Ge at 0.45 Å beneath it as cut"]}, "method": {"name": "r²SCAN on a slab", "program": "dft", "known_error": "In our r²SCAN tests, work functions were 0.2 eV too low on average and up to 0.7 (37 faces of 16 crystals), and five elements' mean surface energies within 21% of measurement; compounds' are untested."}, "notes": ["The surface stress is rough: in our test on one face of a metal, it went from 0.8 to 1.9 N/m with the mesh and the thickness.", "The cut breaks 12.5 Ba–Ge (3.47 to 3.55 Å), 7.5 Ba–Pt (3.46 Å) and 3.8 Pt–Ge (2.44 Å) bonds per nm², for the two new faces together.", "The slab's two sides differ, so its energy and stress are their means, and any pair of numbers is in the order of the terminations.", "The slab is bare and stoichiometric. A learned potential (PET-OMat) chose its cut and starting positions, from which r²SCAN relaxed it, with its middle held. A reconstruction may have been missed, and no other thickness was tried.", "The values leave out spin–orbit coupling."], "values": {"mean_surface_energy_J_per_m2": 0.98, "work_function_eV": [3.79, 3.1], "mean_tensile_surface_stress_averaged_over_directions_N_per_m": 0.1, "outer_atoms_move_out_from_slab_middle_A": [{"Pt": -0.12}, {"Ba": -0.13}]}, "structure": {"cell": {"a": 6.79}, "sites": [["Ba", "4a", 0.1123, 0.1123, 0.1123], ["Pt", "4a", 0.8411, 0.8411, 0.8411], ["Ge", "4a", 0.4072, 0.4072, 0.4072]], "relaxed_in": "r²SCAN", "starting_structure": "a measured one from the Crystallography Open Database", "slab": {"atoms": 36, "thickness_A": 11.8, "surface_cell": {"a": 9.6, "b": 9.6, "gamma": 60.0}}}, "ground_state": {"method": "r²SCAN", "program": "dft", "energy_above_hull_meV_per_atom": 0, "magnetic_order": "none"}, "notes_on_the_results": {"notes": ["Another cut of this face gives 0.99 J/m², as the mean of its two sides."]}, "run_times": {"this_property": ["The learned potential PET-OMat, first guess at the structure, which DFT may not use (12 atoms): 14 s on 4 vCPUs (AMD EPYC).", "The learned potential PET-OMat, screening and relaxations of candidate slabs, 3 runs (at most 112 atoms): from 58 s (1 face) to 3.1 min (9 faces) on 16 vCPUs (AMD EPYC), summing to 5.3 min.", "r²SCAN relaxation in a fixed cell, 5 runs (cell with vacuum): from 47 s (36 atoms, 16 k-points, 5 steps) to 9.7 min (72 atoms, 12 k-points, 11 steps) on 16 vCPUs (AMD EPYC), summing to 14 min.", "r²SCAN single point, 9 runs: from 30 s (12 atoms, 640 k-points) to 5.0 min (72 atoms, 24 k-points, cell with vacuum) on 16 vCPUs (AMD EPYC), summing to 14 min.", "Together these used 9.1 vCPU-hours.", "These runs were for 5 cuts of its faces together."]}}